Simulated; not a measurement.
{"formula": "BaSrAg2S2F2", "space_group": "P4mm", "property": "lattice thermal conductivity", "of": {"temperature_K": 300}, "method": {"name": "the phonons' Boltzmann equation with three-phonon, four-phonon and isotope scattering, and wave-like tunnelling between branches, on forces from r²SCAN", "program": "The DFT code, phono3py 4.13 and FourPhonon 1.3, with our own scripts for the force constants", "known_error": "In our tests near 300 K, some in PBEsol, crystals that were too anharmonic for this method or had imaginary modes came out at 0.3 to 4 times the measured value."}, "notes": ["Ba and Sr are ordered here on sites with like surroundings, over which a real sample may mix them at random. The conductivity is the ordered model's. Scattering by disorder is left out, so the disordered alloy's may be several times lower, above all where it mixes unlike masses.", "Wavevectors q are in the reciprocal axes of the conventional cell.", "The remaining notes are on the crystal's structure and ground state.", "r²SCAN puts Cu's and Ag's filled d levels too high, so such a compound's gap is typically 0.6 to 1.1 eV too narrow, and can close."], "caution": "Some of these results are doubtful; see the notes after them.", "structure": {"cell": {"a": 4.155, "c": 9.253}, "sites": [["Ag", "2c", 0.5, 0, 0], ["Ba", "1a", 0, 0, 0.3447], ["Sr", "1b", 0.5, 0.5, 0.666], ["S", "1a", 0, 0, 0.8176], ["S", "1b", 0.5, 0.5, 0.1862], ["F", "2c", 0.5, 0, 0.5192]], "relaxed_in": "r²SCAN", "starting_structure": "a calculated one from the Open Quantum Materials Database"}, "values": {"conductivity_W_per_m_K": null}, "ground_state": {"method": "r²SCAN", "program": "dft", "energy_above_hull_meV_per_atom": 6, "magnetic_order": "none"}, "notes_on_the_results": {"notes": ["The conductivity isn't settled, since at 300 K the calculated widths of its phonons are on average 9.5% of their frequencies, and we trust this perturbation theory only up to 8%. The fitted force constants give no imaginary phonon.", "The solution itself came to 1.04 W/(m K), as a mean over directions. That and the figures below may be far off, and count as no values. In our tests, crystals that were too anharmonic mostly came out at 0.4 to 0.9 times their measured conductivities, but CuI at 4 times. The force constants were fitted to the forces in 140 randomly displaced supercells, with Born charges found by perturbation theory with r²SCAN.", "By direction, the solution came to 1.32 W/(m K) in the plane of a and b, and 0.48 along c.", "The heat capacity is 1.96 MJ/(m³ K). In displacements as large as classical thermal motion's, the cubic forces are 24% of the harmonic ones. The strongest bonds set that figure, which says little of a loosely held atom. Over all the modes, most of which carry little heat, the phonons' widths are on average 9.5% of their frequencies. Four-phonon collisions make 27% of the scattering of those that carry the heat.", "Half of the heat is carried by phonons below 66 cm⁻¹, and nine tenths below 250, in a spectrum that reaches 365. Half is carried by free paths of over 2.3 nm, in modes that hold 6.3% of the heat capacity. Half is carried by phonons that are faster than 1.7 km/s, and half by those that live longer than 1.5 ps. These medians follow whichever modes still carry the heat, so more scattering can raise them. Those figures are of the mean over directions. In the worst one, half of the heat is carried by modes that hold 0.03% of the heat capacity, and the carriers' velocities have a median component that way of 2.1 km/s, and their lifetimes a median of 9.9 ps. In the best, those are 4.6%, 1.3 km/s and 1.4 ps.", "By frequency, in steps of 50 cm⁻¹ from zero, the shares of the heat are 39, 28, 12, 3, 8 and 7%, with 4% above 300. By branch, counted from the lowest at each wavevector, the first 6 carry 12, 17, 13, 5, 6 and 5%, and the other 18 together 43%.", "These are the 8 modes with the largest shares of the heat on this mesh of 1,183 wavevectors, each with its number of equivalent wavevectors, its frequency, speed and lifetime, and their joint share: branch 3 at q = (0, 0, 1/7), ×2, 19 cm⁻¹, 3.7 km/s, 40 ps, 4.4%; branch 2 at q = (1/13, 0, 0), ×4, 14 cm⁻¹, 2.3 km/s, 20 ps, 2.3%; branch 1 at q = (1/13, 0, 1/7), ×8, 16 cm⁻¹, 1.9 km/s, 18 ps, 2.2%; branch 3 at q = (1/13, 0, 0), ×4, 26 cm⁻¹, 3.9 km/s, 6.6 ps, 2.1%; branch 3 at q = (1/13, 1/13, 0), ×4, 35 cm⁻¹, 3.5 km/s, 6.7 ps, 1.5%; branch 1 at q = (1/13, 0, 0), ×4, 13 cm⁻¹, 2.0 km/s, 16 ps, 1.3%; branch 2 at q = (1/13, 0, 1/7), ×8, 17 cm⁻¹, 2.0 km/s, 9.9 ps, 1.3%; branch 3 at q = (1/13, 0, 1/7), ×8, 32 cm⁻¹, 3.2 km/s, 3.2 ps, 1.1%. The modes nearest Γ also stand for the longer waves that the mesh misses, so their shares, and those of the lowest frequencies, depend on the mesh. The four-phonon rates are sampled at random, so the lifetime and share of a mode that is scattered mostly that way can be far off.", "It would be 43% higher without four-phonon scattering, the same with one isotope of each element, and 2% lower by relaxation times, which treat every collision as resisting the flow. Tunnelling between modes gives 20% of it, or 0.21 W/(m K), which is left out of the shares of the heat above. Our own correction for the longest sound waves, which phono3py's mesh samples poorly, gives 6% of the conductivity. In grains of 100 nm, whose walls scatter every phonon, it is 0.96 W/(m K), or 92% as much. That includes 0.21 W/(m K) of tunnelling, which was calculated again with the walls' scattering added to the modes' widths. Of the heat in those grains, tunnelling aside, half is carried below 73 cm⁻¹ and nine tenths below 254, and the lowest three branches carry 37%. With tunnelling, the conductivity within such a grain is 1.25 W/(m K) along a, 1.25 along b and 0.38 along c. Tunnelling isn't calculated again for the mean values without four-phonon scattering and with one isotope of each element, but is held at 0.21 W/(m K).", "By the fitted force constants, the lowest optical mode at Γ is 40 cm⁻¹, moving the atoms mostly perpendicular to c, with 59% of its kinetic energy on Ag, 20% on Ba and 12% on Sr; and the lowest mode of the waves that double the cell, at A, is 20 cm⁻¹, moving the atoms mostly perpendicular to c, with 100% of its kinetic energy on Ag. Under 40 cm⁻¹ the fit can be off by tens of cm⁻¹, and can hide a weak instability. A mode can be low because its atoms are heavy, so these shares needn't show which atom is held most loosely.", "At 300 K its phonons are strongly damped. Heat then also shifts their frequencies, which is left out, and can change the value by a third or more.", "A separate calculation of its harmonic spectrum, by frozen waves, found no imaginary mode at its own wavevectors."]}, "run_times": {"this_property": ["Drawing of randomly displaced supercells: 1 s on 4 vCPUs (Intel Xeon).", "r²SCAN single point, 130 runs: from 11 s (24 atoms, 12 k-points) to 34 s (40 atoms, 2×2×2 k-mesh) on 4 vCPUs (AMD EPYC), summing to 44 min.", "r²SCAN single point, 14 runs: from 12 s (24 atoms, 36 k-points) to 33 s (40 atoms, 16 k-points) on 16 vCPUs, summing to 3.8 min.", "r²SCAN DFPT permittivity and Born charges with their ground state (8 atoms, 100 k-points, further k-points of its own for the field's response): 37 s on 4 vCPUs (AMD EPYC).", "phono3py and FourPhonon, phonon Boltzmann transport with three-phonon scattering and randomly sampled four-phonon processes, after a fit of force constants to given forces (8 atoms, 1,183 three-phonon q-points): 2.1 min on 16 vCPUs (AMD EPYC).", "Together these used 4.6 vCPU-hours."]}}